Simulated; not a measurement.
{"formula": "TiTaNb2", "space_group": "P4/mmm", "property": "magnetic moments under pressure", "method": {"name": "r²SCAN, from cells of slightly less and more volume with the shape and atoms relaxed, at 0 K", "program": "dft", "known_error": "In our tests of r²SCAN on three strongly magnetic metals, the net moment's fall with pressure was within 12% of the measured one in two of them, but three times too small in YFe₂, and in 29 crystals whose d ln m/d ln V was 1 or more, another meta-GGA found no magnetic order in half, and typically differed by a factor of two in the rest."}, "notes": ["The values leave out spin–orbit coupling."], "caution": "The crystal's structure or ground state is in some doubt; see the notes after the results.", "structure": {"cell": {"a": 4.658, "c": 3.28}, "sites": [["Ti", "1a", 0, 0, 0], ["Ta", "1c", 0.5, 0.5, 0], ["Nb", "2e", 0, 0.5, 0.5]], "relaxed_in": "r²SCAN", "starting_structure": "a calculated one from the Alexandria database"}, "values": {"log_moment_slope_with_log_volume": null, "hydrostatic_bulk_modulus_GPa": 148}, "ground_state": {"method": "r²SCAN", "program": "dft", "energy_above_hull_meV_per_atom": 53, "magnetic_order": "antiferromagnetic", "kind_of_order_is_decided_in_this_method": false}, "notes_on_the_results": {"notes": ["With 2% less and more volume (steps of 0.02 in ln V), and the shape and atoms relaxed, in the same magnetic order, the pressure changes by +3.09 and −2.85 GPa, which is a bulk modulus of 148 GPa. Each 1% of volume changes a by 0.36% and c by 0.29%.", "The moments are lost when squeezed, so no slope is given. From the squeezed cell to the stretched one, the integral of the spin density's size is 0.000, 0.204 and 0.295 μB per atom.", "The remaining notes are on the crystal's structure and ground state.", "The magnetic order is undecided, since the runs disagree on how the lowest states rank. DFT often gives a metal weak moments that the real one lacks, so this one's may not be real."]}, "run_times": {"this_property": ["r²SCAN relaxation in a fixed cell, 6 runs (8 atoms, 640 k-points, spin-polarised, 1 step): 17 to 31 s each on 16 vCPUs, summing to 2.3 min."]}}